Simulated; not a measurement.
{"formula": "SrTi3(BO3)4", "space_group": "C2", "property": "a calculation that gave no result", "of": {"calculation": "piezoelectricity"}, "method": {"name": "piezoelectricity, for the crystal as relaxed in r²SCAN+U (U = 1.4 eV on Ti)", "program": "dft"}, "notes": ["Perturbation theory here doesn't take r²SCAN+U with spin. So this calculation moves atoms for the vibrations and the Born charges, and takes the electronic permittivity from HSE06, or failing that from PBEsol. It also repeats the whole in PBEsol, for comparison.", "The remaining notes are on the crystal's structure and ground state.", "r²SCAN+U can choose the wrong magnetic order, or give one to a crystal that really has none.", "A U can give moments to a compound with one d electron that really has none, as it does the metal SrVO₃, and VO₂, whose ions really pair.", "With a U, an order of the d orbitals can distort a crystal far more than it really does."], "caution": "The crystal's structure or ground state is in some doubt; see the notes after the results.", "structure": {"cell": {"a": 7.695, "b": 9.563, "c": 6.2, "beta": 112.9}, "sites": [["Sr", "2a", 0, 0, 0], ["Ti", "2a", 0, 0.438, 0], ["Ti", "4c", 0.226, 0.7671, 0.5553], ["B", "2b", 0, 0.0463, 0.5], ["B", "2b", 0, 0.4902, 0.5], ["B", "4c", 0.2194, 0.7152, 0.0607], ["O", "2b", 0, 0.6319, 0.5], ["O", "2b", 0, 0.9011, 0.5], ["O", "4c", 0.0602, 0.4176, 0.3464], ["O", "4c", 0.096, 0.1143, 0.3881], ["O", "4c", 0.1761, 0.7917, 0.2141], ["O", "4c", 0.1886, 0.5717, 0.0341], ["O", "4c", 0.1962, 0.2786, 0.0763]], "relaxed_in": "r²SCAN+U (U = 1.4 eV on Ti)", "starting_structure": "a calculated one from the Alexandria database"}, "ground_state": {"method": "r²SCAN+U", "program": "dft", "energy_above_hull_meV_per_atom": 14, "magnetic_order": "antiferromagnetic", "kind_of_order_is_decided_in_this_method": false}, "notes_on_the_results": {"notes": ["Under a small strain the magnetic atoms' orbitals changed their filling, so the response couldn't be followed.", "The remaining notes are on the crystal's structure and ground state.", "The crystal's relaxation began in space group R32 with 20 atoms in the primitive cell, and didn't keep that symmetry.", "Against the structure on which the magnetic orders were first compared, the lowest one's relaxation strains the crystal by up to 1.5% and shifts atoms by up to 0.10 Å."]}, "run_times": {"this_calculation": ["r²SCAN+U finite-difference Γ-point phonons with their ground state (40 atoms, 96 k-points, spin-polarised): 2.9 h on 16 vCPUs (Intel Xeon).", "r²SCAN+U single point with Berry-phase polarisation, 75 runs (40 atoms, spin-polarised): from 1.8 min to 9.2 min (both of those: 144 k-points) on 16 vCPUs, summing to 6.5 h.", "HSE06 single point (40 atoms, 24 k-points, spin-polarised): 42 min on 16 vCPUs (Intel Xeon).", "HSE06 DFPT permittivity and Born charges with their ground state (40 atoms, 24 k-points, further k-points of its own for the field's response, spin-polarised): 24 min on 32 vCPUs (Intel Xeon).", "Together these used 173 vCPU-hours."]}}